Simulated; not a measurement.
{"formula": "BaSnRuO6", "space_group": "P-31c", "property": "effective masses", "method": {"name": "r²SCAN without spin–orbit coupling or phonons, as the bare bands' conductivity masses, averaged over each edge's carriers at 300 K", "program": "The DFT code and BoltzTraP2 26.3.1", "known_error": "We have no test on magnets or on bands as narrow as its electrons' and holes', whose masses depend strongly on the functional, and whose real carriers often hop as small polarons."}, "notes": ["A carrier's mass is the harmonic mean over directions.", "The distance to the next band is the least at one k-point, among the states within 0.1 eV of the edge.", "The masses are averaged over magnetic domains.", "Spin–orbit coupling on its heavy atoms can change the masses markedly.", "The moments are held in their order, which a real crystal may have lost at 300 K. Another order, even of nearly the same energy, can halve or double a heavy mass.", "The remaining notes are on the crystal's structure and ground state.", "The magnetic orders were compared without spin–orbit coupling, which is strong on Ru, and can change which is lowest.", "r²SCAN can choose the wrong magnetic order, or give one to a crystal that really has none."], "caution": "Some of these results are doubtful; see the notes after them.", "structure": {"cell": {"a": 5.354, "c": 11.311}, "sites": [["Ba", "2b", 0, 0, 0], ["Sn", "2c", "1/3", "2/3", 0.25], ["Ru", "2d", "2/3", "1/3", 0.25], ["O", "12i", 0.0203, 0.4035, 0.6513]], "relaxed_in": "r²SCAN", "starting_structure": "a calculated one from the Alexandria database"}, "values": {"electron_mass_mₑ": 7.9, "electron_masses_by_direction_mₑ": {"in the ab plane": 5.9, "along c": 26}, "electron_density_of_states_mass_mₑ": 6.5, "effective_density_of_conduction_states_at_300_K_per_cm3": 4.2e+20, "distance_to_the_next_conduction_band_of_its_spin_eV": 0.0, "hole_mass_mₑ": 12, "hole_masses_by_direction_mₑ": {"in the ab plane": 10, "along c": 17}, "hole_density_of_states_mass_mₑ": 8.6, "effective_density_of_valence_states_at_300_K_per_cm3": 6.4e+20, "distance_to_the_next_valence_band_of_its_spin_eV": 0.0}, "ground_state": {"method": "r²SCAN", "program": "dft", "energy_above_hull_meV_per_atom": 86, "magnetic_order": "antiferromagnetic"}, "notes_on_the_results": {"notes": ["The gap of these bands, 0.43 eV, is well under HSE06's, 1.69, but HSE06 can overstate the gaps of such compounds, so either may be the nearer.", "The real crystal may be a metal, without these band edges.", "The magnetic cell is twice as large as the crystal's primitive cell. That folds the bands, so the next band can be the same one, brought from another wavevector.", "The remaining notes are on the crystal's structure and ground state.", "In its magnetic order, a distortion strains the crystal by up to 2.4% and shifts atoms by up to 0.06 Å, which is averaged out in the structure that is given.", "Without a U, the gap in r²SCAN of a compound with moments on an open d shell can be several times too narrow."]}, "run_times": {"this_property": ["r²SCAN single point with band energies, 4 runs (36 atoms, 72 k-points, spin-polarised): from 52 s (bands at 36 k-points) to 4.2 min (bands at 320 k-points) on 16 vCPUs, summing to 11 min.", "BoltzTraP2, band interpolation and Boltzmann transport (36 atoms, 12 bands, 228 irreducible k-points): 4 s on 4 vCPUs (AMD EPYC).", "Together these used 3.0 vCPU-hours."]}}